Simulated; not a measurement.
{"material": "amorphous Hf₇₆Al₁₈La₆ oxynitride with 24% N", "nominal_atomic_percent": {"Al": 6.72, "Hf": 28.37, "La": 2.24, "N": 15.04, "O": 47.63}, "how_its_cells_were_made": "The learned potential PET-MAD-S 1.6 cooled 6 melts of about 100 atoms (starting temperature 4400 to 4500 K) at 96 to 99 K/ps, with its pressure corrected to DFT's, to 45% of their starting temperature, and then to 300 K in a few ps. VASP, in r²SCAN+rVV10 without spin, then relaxed each glass's atoms and volume at 0 K. Springs kept the hot anions from pairing. So fast a quench leaves more disorder than a real glass has, and the composition may really crystallise or unmix.", "cell": "Number 2 of 6. One cell's values scatter about the glass's.", "atoms_in_the_cell": {"Al": 7, "Hf": 29, "La": 2, "N": 15, "O": 49}, "structure": {"method": "A learned potential's quench, last relaxed in r²SCAN+rVV10 by our DFT code.", "cubic_cell_side_angstrom": 10.78, "positions_angstrom": {"Al": [[4.6, 7.37, 2.75], [1.18, 3.57, 1.46], [5.15, 6.0, 10.37], [6.36, 4.55, 4.59], [5.45, 7.51, 6.0], [2.89, 7.43, 5.09], [8.14, 2.64, 8.66]], "Hf": [[6.44, 1.41, 2.98], [0.1, 1.59, 9.2], [1.15, 5.6, 3.49], [7.89, 9.29, 3.34], [5.73, 9.4, 0.94], [10.34, 8.25, 1.49], [10.58, 8.43, 9.21], [1.25, 2.15, 4.12], [8.61, 6.77, 4.79], [7.18, 6.37, 1.76], [2.03, 9.69, 7.28], [9.75, 0.94, 1.98], [8.96, 3.69, 3.53], [2.6, 3.99, 9.75], [7.44, 7.67, 9.05], [5.3, 2.2, 10.46], [6.41, 1.75, 5.99], [7.79, 9.55, 6.45], [8.29, 10.62, 9.56], [4.04, 4.12, 1.88], [2.6, 6.32, 7.76], [3.29, 1.97, 7.19], [5.49, 4.53, 7.71], [3.89, 10.44, 4.43], [2.31, 7.14, 0.58], [5.01, 10.31, 8.53], [3.48, 4.4, 5.2], [10.07, 5.14, 10.23], [0.31, 10.07, 4.57]], "La": [[10.51, 4.92, 6.75], [2.61, 0.12, 1.16]], "N": [[6.58, 9.61, 9.79], [6.34, 8.19, 2.53], [3.75, 0.04, 6.56], [8.87, 9.16, 8.12], [2.28, 5.05, 0.87], [2.29, 3.75, 3.24], [5.44, 5.62, 5.87], [2.03, 5.84, 5.72], [7.31, 2.88, 4.6], [5.12, 5.86, 1.57], [7.68, 5.34, 3.56], [4.82, 4.15, 10.07], [10.02, 9.84, 2.65], [2.14, 0.26, 3.65], [3.43, 4.41, 7.75]], "O": [[8.47, 5.77, 6.4], [4.85, 10.66, 2.52], [4.88, 4.1, 3.74], [0.8, 0.25, 6.25], [1.15, 7.86, 7.85], [8.32, 2.31, 2.22], [4.67, 0.19, 10.71], [7.41, 10.65, 1.84], [3.5, 6.63, 9.73], [4.75, 1.6, 8.57], [0.29, 6.88, 10.68], [1.82, 8.83, 5.26], [10.2, 1.19, 4.04], [3.29, 9.51, 8.88], [6.38, 7.38, 0.01], [7.26, 1.82, 9.95], [1.11, 5.23, 8.78], [3.23, 6.42, 3.58], [7.32, 0.02, 4.68], [4.42, 8.36, 4.46], [4.82, 3.01, 6.24], [0.53, 3.32, 10.55], [5.54, 2.59, 1.68], [9.29, 6.66, 8.95], [9.19, 1.27, 8.19], [6.15, 6.11, 8.74], [9.85, 0.8, 10.73], [10.58, 3.67, 4.73], [6.22, 8.48, 7.4], [0.65, 10.41, 8.82], [3.81, 8.38, 1.39], [10.48, 6.32, 4.64], [7.02, 8.09, 5.12], [6.84, 0.29, 7.38], [8.41, 5.42, 0.47], [9.5, 3.72, 8.81], [1.95, 2.22, 8.66], [9.32, 8.96, 5.08], [1.22, 9.03, 0.34], [9.12, 8.91, 10.69], [7.01, 3.16, 7.49], [3.74, 7.69, 6.73], [2.22, 2.82, 5.74], [5.08, 1.29, 4.51], [3.13, 2.5, 0.5], [1.11, 7.29, 2.38], [8.82, 7.49, 2.61], [0.76, 1.88, 1.94], [10.56, 4.53, 2.18]]}}, "density": {"method": "The volume that VASP's r²SCAN+rVV10 gave after the learned potential's quench.", "known_error": "It was 4% from the measured density (root mean square) in 45 oxide glasses and dense films.", "g_per_cm3": 8.8}, "thermal_conductivity": {"method": "Calculated by the harmonic theory of Allen and Feldman, in r²SCAN+rVV10 without spin, by our plane-wave PAW DFT code. That relaxed the cell's atoms again at its volume, to 0.003 eV/Å, and found its force constants by perturbation theory, at 500 eV and Γ. They were interpolated to 4×4×4 wavevectors, with the long-ranged forces of the Born charges. A mode's diffusivity sums its couplings to the others by the heat flux, and we gave that sum's delta function a Gaussian's standard deviation of 1.2 meV, which is four spacings of the lower half of the modes. The modes have Bose–Einstein statistics, and the structure is frozen at every temperature. Anharmonicity, the long free paths of sound waves, any electrons' heat and a film's interfaces are left out.", "known_error": "It usually reads low, and it failed its check on films. For about 55 bulk oxide glasses at room temperature, it gave a median 0.8 of the measured value, and 0.65 to 1.1 for eight in ten. About a quarter of those were measured as diffusivities, which we multiplied by our own heat capacities. For 19 oxide and nitride films the median was 0.8 too, but that range was 0.5 to 1.6, and it predicted the changes between one laboratory's films no better than assuming none. In–Zn and In–Ga–Zn oxides read 0.45 to 0.75, and no oxide of Hf or Zr could be checked. Other temperatures are nearly unchecked, and the cold values can be much lower still, as Si₃N₄'s was at 100 K.", "cautions": ["Some of these results are doubtful; see the notes after them."], "at_300_k_w_per_m_k": 0.821, "along_x_y_and_z_at_300_k_w_per_m_k": [0.79, 0.809, 0.864], "by_temperature_w_per_m_k": {"100 K": 0.389, "150 K": 0.542, "200 K": 0.664, "250 K": 0.755, "300 K": 0.821, "400 K": 0.905, "500 K": 0.952, "600 K": 0.981}, "notes_on_the_results": {"cautions": ["In this cell, some interpolated modes away from Γ are imaginary, and are left out."]}}, "dielectric_response": {"method": "Perturbation theory in r²SCAN+rVV10 by our DFT code, on a shifted 2×2×2 mesh, with the ions' part from the harmonic modes at Γ. One soft mode can dominate that part in a cell.", "known_error": "These weren't themselves checked against measurements. In 356 oxide cells both constants were a median 2% above those of a method in VASP, whose static constant erred by about 25% against measured oxides. That one was 1.6 to 1.8 times too high for five of nine films with much La or Zr, and only 0.4 to 0.6 of the four highest measured constants, those of Nb₂O₅, SrTa₂O₆, LaLuO₃ and a bismuth borate.", "electronic_dielectric_constant": 4.86, "static_dielectric_constant": 25.0, "mean_born_charges_e": {"Al": 2.93, "Hf": 4.85, "La": 4.22, "N": -3.06, "O": -2.52}}, "run_times": ["r²SCAN+rVV10 relaxation, perturbation theory with a field and Allen–Feldman sums in our DFT code (102 atoms): 806 s on 16 vCPUs (AMD EPYC)."]}